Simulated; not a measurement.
{"formula": "BaLa2MgCo", "space_group": "P4/mmm", "property": "plasma frequency and Fermi velocity", "method": {"name": "r²SCAN", "program": "The DFT code and BoltzTraP2 26.3.1", "known_error": "In our tests on 28 metals, its plasma frequencies missed the measured ones by 13% in the median and were mostly too high, most of all in the magnets Fe and FeSn, at 1.7 and 2.6 times the measured."}, "notes": ["BoltzTraP2 interpolated the bands from 2028 irreducible k-points. The sums over the Fermi surface are at 300 K, without spin–orbit coupling. The plasma frequency is Drude's, unscreened. All electrons are taken to have one mean free path λ, which isn't calculated. Correlations that make electrons heavier are left out.", "The remaining notes are on the crystal's structure and ground state.", "r²SCAN puts the magnetic metals Cr, Fe and Co too low in energy beside many of their compounds, so one that has been made can seem unstable, most of all where that element is among its competing phases."], "values": {"plasma_frequency_eV": 2.92, "rms_fermi_velocity_1e5_m_per_s": 3.72, "resistivity_times_mean_free_path_1e-16_ohm_m2": 23.2, "lowest_plasma_frequency_eV": 2.91, "highest_plasma_frequency_eV": 2.92, "resistivity_times_mean_free_path_along_best_axis_1e-16_ohm_m2": 23.0, "resistivity_times_mean_free_path_along_worst_axis_1e-16_ohm_m2": 23.5}, "structure": {"cell": {"a": 5.403, "c": 5.489}, "sites": [["Ba", "1a", 0, 0, 0], ["La", "2e", 0, 0.5, 0.5], ["Mg", "1c", 0.5, 0.5, 0], ["Co", "1d", 0.5, 0.5, 0.5]], "relaxed_in": "r²SCAN", "starting_structure": "a calculated one from the Alexandria database"}, "ground_state": {"method": "r²SCAN", "program": "dft", "energy_above_hull_meV_per_atom": 122, "magnetic_order": "none"}, "notes_on_the_results": {"notes": ["The plasma frequency is 2.91 eV in the ab plane and 2.92 along c, with a root mean square of 2.92. On their own k-mesh, these sums have 0.75 states per eV and atom at the Fermi level.", "The resistivity times λ is 23.0 × 10⁻¹⁶ Ω m² in the ab plane and 23.5 along c, with a harmonic mean of 23.2."]}, "run_times": {"this_property": ["r²SCAN single point with band energies, 2 runs (5 atoms, 250 k-points): 11 s (bands at 58 k-points) and 20 s (bands at 135 k-points) on 4 vCPUs (AMD EPYC).", "r²SCAN single point with band energies, 7 runs (5 atoms, 250 k-points): from 8 s (bands at 320 k-points) to 27 s (bands at 2,028 k-points) on 16 vCPUs (AMD EPYC), summing to 88 s.", "BoltzTraP2, band interpolation and Boltzmann transport, 5 runs (5 atoms, 6 bands): from 3 s (58 irreducible k-points) to 28 s (2,028 irreducible k-points) on 4 vCPUs (AMD EPYC), summing to 43 s.", "Together these used 28 vCPU-minutes."]}}